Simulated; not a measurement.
{"formula": "Ti2PtIn", "space_group": "P4/mmm", "property": "a calculation that gave no result", "of": {"calculation": "magnetocrystalline anisotropy", "settings": {"functional": "r2SCAN", "self-consistent": false}}, "method": {"name": "magnetocrystalline anisotropy, for the crystal as relaxed in r²SCAN", "program": "dft"}, "notes": ["The remaining notes are on the crystal's structure and ground state.", "r²SCAN can give a metal moments that are too large, or that the real one lacks, and can choose the wrong order."], "structure": {"cell": {"a": 4.057, "c": 4.16}, "sites": [["Ti", "2e", 0, 0.5, 0.5], ["Pt", "1a", 0, 0, 0], ["In", "1c", 0.5, 0.5, 0]], "relaxed_in": "r²SCAN", "starting_structure": "a calculated one from the Alexandria database"}, "ground_state": {"method": "r²SCAN", "program": "dft", "energy_above_hull_meV_per_atom": 52, "magnetic_order": "antiferromagnetic"}, "notes_on_the_results": {"notes": ["The anisotropy is not settled, since the spins' response to spin–orbit coupling could not be solved."]}, "run_times": {"this_calculation": ["r²SCAN single point with force-theorem magnetic anisotropy, stopped by an error (8 atoms, 405 k-points, spin-polarised): 16 s on 16 vCPUs (Intel Xeon)."]}}